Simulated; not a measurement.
{"formula": "Sr2SnO4", "space_group": "Cmce", "property": "point defect", "of": {"defect": "Cr on Sn's site"}, "method": {"name": "HSE06 supercell at one k-point, with the atoms held where r²SCAN left them after a search in PBEsol, and corrected for its size", "program": "VASP 6.6.1, with our DFT code for the band gap and the permittivities, and pydefect 0.10.1 for the correction", "known_error": "Twelve levels of V to Ni in five semiconductors, none an oxide or halide, lay 0.2 eV too near the valence band on average and up to 0.75."}, "notes": ["Charges from +2 to −2 were calculated, in a supercell of 84 atoms whose images lie 11.6 Å apart. There, at one mean-value k-point, away from Γ, VASP relaxed 27 defect structures with PBEsol, and then, with r²SCAN, the best at each charge that the defect held. A relaxation stops, often at its first step in the second functional, once it is predicted to gain under 4 meV more in the first or 8 meV in the second, and that gain is counted. One that runs out of steps may have up to 50 meV left. The size correction (after Kumagai and Oba) uses a static permittivity of 11 to 28 by axis.", "VASP then ran HSE06 on four of the defect's structures and on the perfect cell, with the atoms held. Those are the states that were stable in r²SCAN or might become so, and the hybrid hasn't tested any other charge. The valence-band top is the perfect cell's highest level, moved by r²SCAN's step from its k-point to the true top, and the gap of 4.6 eV is HSE06's by our DFT code. These values leave out spin–orbit coupling, which hardly changes the ground state's gap.", "Only the nearest neighbours are listed, so longer bonds may be left out.", "The remaining notes are on the crystal's structure and ground state.", "The gap in r²SCAN is typically 20 to 30% too narrow, by our tests."], "caution": "Some of these results are doubtful; see the notes after them.", "structure": {"cell": {"a": 5.719, "b": 12.534, "c": 5.806}, "sites": [["Sr", "8f", 0, 0.1469, 0.4873], ["Sn", "4a", 0, 0, 0], ["O", "8e", 0.25, 0.4834, 0.25], ["O", "8f", 0, 0.1628, 0.0466]], "relaxed_in": "r²SCAN", "starting_structure": "a calculated one from the Materials Project"}, "values": {"host_band_gap_eV": 4.61, "stable_charges": [2, 1, 0, -1], "transition_levels": [{"charges": "+2/+1", "above_valence_band_eV": 0.21, "below_conduction_band_eV": 4.4}, {"charges": "+1/0", "above_valence_band_eV": 1.09, "below_conduction_band_eV": 3.51}, {"charges": "0/-1", "above_valence_band_eV": 2.06, "below_conduction_band_eV": 2.55}]}, "ground_state": {"method": "r²SCAN", "program": "our DFT code", "energy_above_hull_meV_per_atom": 0, "magnetic_order": "none"}, "notes_on_the_results": {"notes": ["As the Fermi level rises through the gap, the defect's charge goes from +2 to +1, then 0, then −1. (+2/+1) lies 0.21 eV above the valence-band top and 4.40 eV below the conduction-band bottom. (+1/0) lies 1.09 eV above the valence-band top and 3.51 eV below the conduction-band bottom. (0/−1) lies 2.06 eV above the valence-band top and 2.55 eV below the conduction-band bottom.", "Counting from the valence-band top, the study from r²SCAN's energies, in the same gap, has (+2/+1) at 0.97 eV; (+1/0) at 1.66 eV; (0/−1) at 2.49 eV.", "At a charge of +2, it has 6 O at 1.84 to 1.86 Å, where Sn had 6 O at 2.05 Å. At a charge of +1, with one unpaired electron and 81% of the atoms' spin on one Cr, it has 6 O at 1.83 to 1.92 Å, where Sn had 6 O at 2.05 Å. At a charge of 0, with two unpaired electrons and 94% of the atoms' spin on one Cr, it has 6 O at 1.92 to 1.97 Å, where Sn had 6 O at 2.05 Å. At a charge of −1, with three unpaired electrons and 98% of the atoms' spin on one Cr, it has 6 O at 1.99 to 2.04 Å, where Sn had 6 O at 2.05 Å.", "At a charge of 0 and −2 at least one starting structure didn't settle, or rearranged the whole cell, and is left out. Where Cr has a partly filled d or f shell, its levels are less sure, since its structures and spins are r²SCAN's, and a hybrid too can misplace such a shell. That near the valence-band top, and at so high a charge, (+2/+1) may not lie in the gap at all, given the error of the correction for the cell's size.", "HSE06 often makes so wide a gap too narrow, by a few tenths of an eV or, in the widest, by over 2 eV, so levels may lie further from one edge or both than is given, and one just inside the true gap may be missed.", "Another form of this crystal is 1 meV per atom lower, so this one may be unstable to a distortion that this supercell can't hold."]}, "run_times": {"this_property": ["Our DFT code, r²SCAN single point (14 atoms, 48 k-points): 7 s on 4 vCPUs (AMD EPYC).", "Our DFT code, HSE06 single point with band energies (14 atoms, 36 k-points, bands at 1 k-point): 25 s on 16 vCPUs (AMD EPYC).", "Our DFT code, r²SCAN single point with band energies (14 atoms, 90 k-points, bands at 4 k-points): 12 s on 4 vCPUs (AMD EPYC).", "Our DFT code, r²SCAN DFPT Γ-point phonons, permittivity and Born charges with their ground state (14 atoms, 48 k-points, further k-points of its own for the field's response): 28 s on 16 vCPUs (AMD EPYC).", "pydefect, finite-size charge corrections, 22 runs: 2 to 4 s each on 4 vCPUs, summing to 57 s.", "Its runs, timed or not, include those on the perfect crystal, and the semilocal search for the defect's structures."]}}